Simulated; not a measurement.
{"formula": "Sc5MnPt6", "space_group": "Immm", "property": "Bader charges", "method": {"name": "r²SCAN, with Bader's analysis of the density", "program": "our DFT code", "known_error": "In our tests on over 100 crystals, our DFT code's and VASP's mean charges of an element differed by 0.01 e in the median, and by about 0.3 e at most, in perchlorates, where our DFT code's match a calculation with all the electrons."}, "notes": ["A Bader charge is not an oxidation state: in a salt it's usually smaller, and in an alloy it also counts how the atoms share the space.", "Our own script averages the atoms' charges, and gives any maximum of the density on a bond between two like atoms of a non-metal or metalloid to those atoms.", "Electrons between the atoms, as in an electride, count as an atom's unless the density has a maximum there.", "The values leave out spin–orbit coupling.", "The remaining notes are on the crystal's structure and ground state.", "r²SCAN can give a metal moments that are too large, or that the real one lacks, and can choose the wrong order."], "values": {"mean_charges_e": {"Sc": 1.69, "Mn": 0.91, "Pt": -1.56}, "mean_basin_volumes_Å3": {"Sc": 9.9, "Mn": 12.0, "Pt": 24.4}}, "structure": {"cell": {"a": 4.602, "b": 6.539, "c": 13.788}, "sites": [["Sc", "2a", 0, 0, 0], ["Sc", "4i", 0, 0, 0.3395], ["Sc", "4j", 0.5, 0, 0.1679], ["Mn", "2d", 0.5, 0, 0.5], ["Pt", "4h", 0, 0.2571, 0.5], ["Pt", "8l", 0, 0.2486, 0.1684]], "relaxed_in": "r²SCAN", "starting_structure": "a calculated one from the Alexandria database"}, "ground_state": {"method": "r²SCAN", "program": "our DFT code", "energy_above_hull_meV_per_atom": 28, "magnetic_order": "antiferromagnetic"}, "run_times": {"this_property": ["Our DFT code, r²SCAN single point with Bader charges (24 atoms, 240 k-points, spin-polarised): 89 s on 16 vCPUs (AMD EPYC)."]}}